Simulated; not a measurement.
{"formula": "Ir2TaSi", "space_group": "Cmcm", "property": "electric field gradients and quadrupole couplings", "method": {"name": "r²SCAN", "program": "dft", "known_error": "These runs use's own PAW data, which differ from the ground state's."}, "notes": ["The gradients are for atoms at rest. Vzz is the tensor's principal value of largest size. A coupling is the size of eQVzz/h, for the isotope's tabulated quadrupole moment Q (Stone, IAEA, INDC(NDS)-0833, 2021).", "Spin–orbit coupling is left out, which can move the gradients at and beside Ir and Ta. In our tests it moved some heavy elements' by next to nothing, and Bi's in Bi₂Se₃ by over half."], "caution": "Some of these results are doubtful; see the notes after them.", "values": {"sites": {"Ir": {"Vzz_1e21_V_per_m2": 9.85, "asymmetry": 0.28, "Vzz_axis": "along a", "isotope": "191Ir", "quadrupole_coupling_size_MHz": 194, "highest_NQR_line_MHz": 98.4}, "Ta": {"Vzz_1e21_V_per_m2": -2.25, "asymmetry": 0.77, "isotope": "181Ta", "quadrupole_coupling_size_MHz": 173, "highest_NQR_line_MHz": 34.7}, "Si": {"Vzz_1e21_V_per_m2": -0.68, "asymmetry": 0.29}}}, "structure": {"cell": {"a": 3.696, "b": 9.38, "c": 6.786}, "sites": [["Ir", "8f", 0, 0.1376, 0.0433], ["Ta", "4c", 0, 0.4428, 0.25], ["Si", "4c", 0, 0.7244, 0.25]], "relaxed_in": "r²SCAN", "starting_structure": "a calculated one from the Alexandria database"}, "ground_state": {"method": "r²SCAN", "program": "dft", "energy_above_hull_meV_per_atom": 69, "magnetic_order": "none"}, "notes_on_the_results": {"notes": ["By Löwdin's projections in the DFT code, Ir's d orbitals hold 8.02 electrons, and dxy + dx²−y² − (dxz + dyz)/2 − dz² is −0.04, with z along the axis of Vzz. These counts move charge from anions to cations, so they compare only between sites with like neighbours, and to about 0.03 electron. A positive imbalance makes Vzz more positive, but uneven p orbitals, which aren't counted, often outweigh it.", "The gradient at Ir is less sure than the known error says.", "At Ta and Si, a coarser mesh of k-points may change the gradient by up to a quarter, or by 0.04 × 10²¹ V/m² where it is small."]}, "run_times": {"this_property": ["r²SCAN single point with electric field gradients (8 atoms, 3,402 k-points): 3.0 min on 4 vCPUs (Intel Xeon).", "r²SCAN single point with electric field gradients on a coarser k-mesh as a check (8 atoms, 1,728 k-points): 46 s on 4 vCPUs (Intel Xeon).", "r²SCAN single point (8 atoms, 800 k-points): 27 s on 4 vCPUs (AMD EPYC).", "Together these used 17 vCPU-minutes."]}}